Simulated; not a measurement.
{"formula": "V3Cr3Ga2", "space_group": "R32", "property": "magnetic ordering temperature, exchange couplings and magnons", "method": {"name": "r²SCAN linear response, with a classical Monte Carlo", "program": "The DFT code and UppASD 6.0.2"}, "notes": ["The spins are turned slightly, with all the electrons free to relax, and the energy is mapped on E = −Σ J e·e over pairs of unit vectors, so a positive J favours parallel spins.", "In a ferrimagnet the Curie–Weiss temperature describes only the susceptibility far above the transition, and says little about the transition itself.", "The Curie–Weiss temperature is much rougher than an ordering temperature, and can have the wrong sign where couplings compete.", "A coupling's neighbours are the number of such pairs that an atom of its first site has, on average.", "The remaining notes are on the crystal's structure and ground state.", "r²SCAN puts the magnetic metals Cr, Fe and Co too low in energy beside many of their compounds, so one that has been made can seem unstable, most of all where that element is among its competing phases.", "r²SCAN can give a metal moments that are too large, or that the real one lacks, and can choose the wrong order.", "r²SCAN's large moments on V made several metals' volumes over 5% too large in our tests."], "caution": "Some of these results are doubtful; see the notes after them.", "values": {"curie_temperature_K": 1610, "mean_field_temperature_K": 2410, "curie_weiss_temperature_K": -3010, "model_keeps_the_order": true, "magnon_bandwidth_meV": 726, "spin_wave_stiffness_meV_Å2": 6560, "exchange_stiffness_pJ_per_m": 36, "mean_spins_with_what_they_induce_μB": {"V": 2.06, "Cr": 2.57}, "chief_couplings": [{"pair": "V–Cr", "distance_Å": 2.41, "neighbours": 2, "spins": "opposed", "J_meV": -192.8}, {"pair": "V–Cr", "distance_Å": 2.89, "neighbours": 2, "spins": "opposed", "J_meV": -78.9}, {"pair": "V–Cr", "distance_Å": 2.95, "neighbours": 2, "spins": "opposed", "J_meV": -65.4}, {"pair": "Cr–Cr", "distance_Å": 2.91, "neighbours": 2, "spins": "parallel", "J_meV": -5.9}, {"pair": "Cr–Cr", "distance_Å": 3.07, "neighbours": 2, "spins": "parallel", "J_meV": -38.9}, {"pair": "V–V", "distance_Å": 2.94, "neighbours": 2, "spins": "parallel", "J_meV": -13.3}, {"pair": "V–V", "distance_Å": 2.99, "neighbours": 2, "spins": "parallel", "J_meV": -43.2}, {"pair": "V–V", "distance_Å": 4.81, "neighbours": 2, "spins": "parallel", "J_meV": 13.0}, {"pair": "V–V", "distance_Å": 4.81, "neighbours": 4, "spins": "parallel", "J_meV": -3.3}]}, "structure": {"cell": {"a": 6.796, "c": 8.357}, "sites": [["V", "9d", 0.7463, 0, 0], ["Cr", "9e", 0.2607, 0, 0.5], ["Ga", "6c", 0, 0, 0.2554]], "relaxed_in": "r²SCAN", "starting_structure": "a calculated one from the Open Quantum Materials Database"}, "ground_state": {"method": "r²SCAN", "program": "dft", "energy_above_hull_meV_per_atom": 42, "magnetic_order": "ferrimagnetic"}, "notes_on_the_results": {"notes": ["In this calculation it is a metal.", "All of one atom's couplings add up to: V +640, Cr +608 meV. In such a sum each counts as positive where it favours this order. The model fades them out between 12 and 24 Å, and each sum is of the faded ones, though the chief couplings are given whole. In the model, parallel spins lie 708 meV per spin above this order, with the structure held.", "In the model this order is stable against every small turn, so no spiral, canting or other order lies lower.", "The magnons are from linear spin-wave theory without anisotropy. The higher magnons would be broadened by the electrons' spin flips.", "The response is on a k-mesh of 864 points, with a smearing of 0.1 eV.", "A metal's distant couplings converge slowly. In our test on 142 metals of up to 16 atoms, by the force theorem, a k-mesh 1.5 times as fine, with the couplings faded out by 36 Å, changed the mean-field temperature by a median 1%. It changed those stiffnesses and magnon speeds that we would give as values by a median 3%, and one in ten by over 14%, and it reversed the order's stability against small turns in 9 of the metals."]}, "run_times": {"this_property": ["r²SCAN single point (8 atoms, 128 k-points, spin-polarised, light settings): 10 s on 4 vCPUs (AMD EPYC).", "r²SCAN single point with exchange couplings (8 atoms, 864 k-points, spin-polarised): 15 min on 8 vCPUs (Intel Xeon).", "UppASD, classical Heisenberg Monte Carlo temperature scan with the model's ground state and spin waves (6 spins and 9,198 couplings per cell, supercells of some thousands of spins): 11 min on 4 vCPUs (AMD EPYC).", "Together these used 2.7 vCPU-hours."]}}